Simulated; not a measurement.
{"formula": "MgCd4S5", "space_group": "I-4", "property": "doping limits", "method": {"name": "r²SCAN+rVV10 supercells of the charged native defects, at one k-point, corrected for their size, and set against HSE06's band edges", "program": "VASP 6.6.1, with our DFT code for the band edges and the permittivity, and pydefect 0.10.1 for the correction", "known_error": "Where two crystals' limits differed by 0.75 eV or more, the one with the lower value had reached the higher measured carrier density in 26 of 26 p-type pairs, mostly against three oxides, and 36 of 47 n-type ones, and in wide gaps the limits can be too hopeful by 0.7 eV or more."}, "notes": ["The limits are from vacancies of Mg, Cd and S; interstitial Mg, Cd and S; the antisites S on Mg, S on Cd, Mg on S and Cd on S. Net charges are in brackets, with any spin. With its electrons paired, each is taken at its usual charges, or, if it has none, at growing charges of both signs, up to one that is too great for it, and beyond 4 only as far as its ions' full charges lead. Unpaired electrons are tried where one of those states has a level for them. A listed state needn't be the defect's stable one anywhere in the gap, and at a high charge may include carriers that the host traps beside it. The supercell has 50 atoms, and its images lie 10.9 Å apart. There, at one mean-value k-point, away from Γ, VASP relaxed 73 defect structures with PBEsol, and then, with r²SCAN+rVV10, each defect's best at each charge that it held. A relaxation stops, often at its first step in the second functional, once it is predicted to gain under 4 meV more in the first or 8 meV in the second, and that gain is counted. One that runs out of steps may have up to 50 meV left. The size correction (after Kumagai and Oba) uses a static permittivity of 8.2.", "A limit is the Fermi level at which the first of these native defects costs nothing, and says nothing of whether a dopant dissolves or is shallow.", "The remaining notes are on the crystal's structure and ground state.", "The gap in r²SCAN+rVV10 is typically 20 to 30% too narrow, by our tests."], "structure": {"cell": {"a": 9.181, "c": 5.81}, "sites": [["Mg", "2a", 0, 0, 0], ["Cd", "8g", 0.1005, 0.2981, 0.5008], ["S", "2c", 0, 0.5, 0.25], ["S", "8g", 0.0966, 0.8053, 0.7585]], "relaxed_in": "r²SCAN+rVV10", "starting_structure": "a calculated one, made by putting other elements into a structure from the Materials Project or the Crystallography Open Database and relaxing it with the learned potential PET-OMat"}, "values": {"host_band_gap_eV": 2.58, "p_type_limit_above_valence_band_eV": 0.12, "n_type_limit_below_conduction_band_eV": -0.64, "growth_for_these_limits": "the best for each doping"}, "ground_state": {"method": "r²SCAN+rVV10", "program": "our DFT code", "energy_above_hull_meV_per_atom": 14, "magnetic_order": "none"}, "notes_on_the_results": {"notes": ["Aligned by the mean electrostatic potential, HSE06's valence-band top lies 0.38 eV below r²SCAN+rVV10's, and its conduction-band bottom 0.23 eV above r²SCAN+rVV10's, whose gap is 1.97 eV with the supercell's settings. The chemical potentials are bounded by the crystal's competing phases, calculated in our DFT code with r²SCAN+rVV10 at 0 K. Any lower form of its own formula is ignored. These energies put the crystal 14 meV per atom above its competing phases of other formulas, which is within the functional's error, so it is taken as level with them, which narrows the chemical potentials' range or fixes them.", "p-type limit: 0.12 eV, counted from the valence-band top into the gap. With the Fermi level there, interstitial Mg (2+) costs nothing. This is with chemical potentials, counted from the elements at 0 K, of −3.40 eV for Mg, −1.57 eV for Cd and 0.00 eV for S, in equilibrium with elemental S, solid CdS from the Materials Project and solid MgS from the Materials Project.", "In that growth, with the Fermi level at the valence-band top, the formation energies, in the order in which the donors would pin it, are −0.23 eV for interstitial Mg (2+), 0.05 eV for interstitial Cd (2+), 0.42 eV for the S vacancy (2+), 1.06 eV for S on Mg (3+, spin 1/2), 0.94 eV for S on Mg (2+), 1.94 eV for S on Mg (4+), 1.09 eV for S on Cd (2+), 2.19 eV for Cd on S (4+), 2.33 eV for Mg on S (4+), 2.43 eV for S on Cd (4+), 2.08 eV for Cd on S (3+, spin 1/2), 2.78 eV for Mg on S (3+, spin 1/2), 2.15 eV for Cd on S (2+), 1.34 eV for S on Mg (+, spin 1/2), 1.39 eV for S on Cd (+, spin 1/2), 3.07 eV for Mg on S (2+), 3.96 eV for Cd on S (+, spin 1/2) and 4.79 eV for Mg on S (+, spin 1/2). Where a defect costs more at a greater charge, by these energies it never takes that charge with the Fermi level in the gap. Interstitial Mg (2+) has 4 S at 2.42 Å.", "n-type limit: −0.64 eV, counted from the conduction-band bottom into the gap, and so inside the band. Only with the Fermi level there would the Mg vacancy (2−) cost nothing. This is with chemical potentials, counted from the elements at 0 K, of −1.83 eV for Mg, 0.00 eV for Cd and −1.57 eV for S, in equilibrium with elemental Cd, solid CdS from the Materials Project and solid MgS from the Materials Project.", "In that growth, with the Fermi level at the conduction-band bottom, the formation energies, in the order in which the acceptors would pin it, are 1.28 eV for the Mg vacancy (2−), 1.45 eV for the Cd vacancy (2−), 1.90 eV for the S vacancy (2−), 1.51 eV for the S vacancy (−, spin 1/2), 3.40 eV for interstitial S (2−), 3.51 eV for Cd on S (2−), 4.27 eV for S on Mg (2−), 4.74 eV for Mg on S (2−), 2.96 eV for Cd on S (−, spin 1/2), 3.08 eV for the Mg vacancy (−, spin 1/2), 3.26 eV for the Cd vacancy (−, spin 1/2), 3.52 eV for interstitial S (−, spin 1/2), 3.94 eV for Mg on S (−, spin 1/2) and 4.64 eV for S on Mg (−, spin 1/2). Where a defect costs more at a greater charge, by these energies it never takes that charge with the Fermi level in the gap. Around the Mg vacancy (2−), its 4 nearest S (at first 2.44 Å away) move about 0.15 Å inwards.", "HSE06 often falls short in a gap this wide. DD-RSH-CAM, a hybrid whose exact exchange follows the crystal's screening in r²SCAN, puts the band edges 3.3 eV apart, by our DFT code and without spin–orbit coupling. With its edges in place of HSE06's, the same defects would give a p-type limit of 0.55 eV and an n-type limit of −0.40 eV. In our tests on four oxides and nitrides, published n-type limits lay within about 0.2 eV of DD-RSH-CAM's, and three p-type ones between the two hybrids'.", "S on Cd (3+) is left out, since it doesn't hold that charge here, and takes electrons from the valence band or from distant atoms. S on Mg (4−), S on Mg (3−), Mg on S (4−), Mg on S (3−), Cd on S (4−) and Cd on S (3−) are left out, since each doesn't hold that charge here, and gives electrons to the conduction band or to distant atoms. Whether a defect holds a charge was tested only in PBEsol or r²SCAN, so a state that is left out might be held with the Fermi level between r²SCAN's band edge and HSE06's. Both limits lie beyond r²SCAN's own band edges, so such a state could pin the Fermi level sooner. A hole or an electron in a wide orbital that is made of a band's own states is taken to move with that band's edge from r²SCAN to HSE06. The formation energies above include that change, which is 0.38 eV for the Mg vacancy (−, spin 1/2) and 0.38 eV for the Cd vacancy (−, spin 1/2)."]}, "run_times": {"this_property": ["Our DFT code, r²SCAN single point, 2 runs (10 atoms): 8 s (45 k-points) and 16 s (160 k-points) on 4 vCPUs (AMD EPYC).", "Our DFT code, r²SCAN single point with band energies, 2 runs (10 atoms, 45 k-points): 8 s (bands at 3 k-points) and 15 s (bands at 42 k-points) on 4 vCPUs (AMD EPYC).", "Our DFT code, HSE06 single point (10 atoms, 45 k-points): 36 s on 16 vCPUs (AMD EPYC).", "Our DFT code, r²SCAN single point with band energies (10 atoms, 5×5×5 k-mesh, bands at 4 k-points): 12 s on 4 vCPUs (AMD EPYC).", "Our DFT code, r²SCAN DFPT Γ-point phonons, permittivity and Born charges with their ground state (10 atoms, 81 k-points, further k-points of its own for the field's response): 50 s on 16 vCPUs (AMD EPYC).", "pydefect, finite-size charge corrections, 106 runs: 2 to 4 s each on 4 vCPUs, summing to 4.1 min.", "Our DFT code, r²SCAN DFPT permittivity and Born charges with their ground state (10 atoms, 81 k-points, further k-points of its own for the field's response): 35 s on 16 vCPUs (AMD EPYC).", "Our DFT code, RPA@r²SCAN dielectric matrix at one q-point with its ground state (10 atoms, 3 k-points, 1,021 empty bands, 150 eV screening cutoff): 25 s on 16 vCPUs (AMD EPYC).", "Our DFT code, DD-RSH-CAM single point (10 atoms, 45 k-points): 57 s on 16 vCPUs (AMD EPYC).", "Its runs, timed or not, include those on the perfect crystal, and any on an element, but not those behind its hull of competing phases."]}}